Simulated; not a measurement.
{"conductor": "Cu (fcc)", "grain_boundary": "asymmetric 52.2° boundary (3 -4 0)/(2 -11 10) (Σ75)", "guest": "C", "series": ["C at the asymmetric 52.2° boundary (3 -4 0)/(2 -11 10) (Σ75) of Cu (fcc)", "2.09 guests per nm² at the asymmetric 52.2° boundary (3 -4 0)/(2 -11 10) (Σ75) of Cu (fcc)"], "method_of_the_energies": "Plane-wave PAW DFT in our DFT code, at 0 K, without vibrations or spin–orbit coupling. The periodic cell has 253 atoms, and two boundaries about 15 Å apart, which an inversion makes alike. r²SCAN relaxed its atoms (to 0.015 eV/Å, on a coarser mesh, and without the program's test for saddles) and its third vector. The energies are single points on a mesh of 20 k-points in the whole zone, in a single layer along the normal, with a Gaussian smearing of 0.15 eV extrapolated to none, and with the search for lower electronic states on. Those in PBEsol and RPBE are on r²SCAN's structures, scaled evenly to each method's own bulk volume. The plane waves fade out smoothly around 540 eV in r²SCAN, 510 eV in PBEsol and 510 eV in RPBE. The segregation energy is the mean cost of moving a guest to the boundary from the perfect crystal, so a negative one favours the boundary. In the perfect crystal the guest has the lowest of 2 forms that r²SCAN relaxed, in holes that a learned potential proposed or in an atom's place. That cell is fixed, and has 144 sites and 78 k-points. Any of the host's atoms that are gained or lost count at the bulk's energy. The clean boundary has the same cutoffs and k-points.", "method_of_the_resistance": "Landauer transmission at zero bias between two semi-infinite perfect crystals, from plane-wave PAW DFT in our DFT code, in r²SCAN, PBEsol and LAK (the meta-GGA of Lebeda, Aschebrock and Kümmel), all on one structure. The junction's potential comes from a slab of 380 atoms, with about 15 Å or more of each crystal, k-points that span 38 Å or more, a Gaussian smearing of 0.1 eV and no search for lower electronic states. Each crystal's potential comes from a bulk run of its own. The plane waves fade out smoothly around 540 eV in r²SCAN, 510 eV in PBEsol and 570 eV in LAK. The conductance per area, G, is averaged over the electrons' energies at 300 K, with the atoms at rest, and is summed over 62 inequivalent k-points in r²SCAN, on a fixed mesh of 12×10. With G₁ and G₂ the perfect crystals' ballistic conductances, the specific resistance is 1/G − (1/G₁ + 1/G₂)/2, a formula that takes the arriving electrons' directions to be randomised. 1 fΩ m² is 10⁻¹⁵ Ω m². The junction is one boundary of the periodic cell, cut midway to the next on each side, and not relaxed again. The program's second, refined self-consistent run was left out.", "structure_found_by": "The clean boundary is the lowest that r²SCAN relaxed after a search on learned potentials. Each of its repeats was given 2 guests. 2 independent searches, and one more from their best, made 4,670 trials on the learned NEP89 and PET-MAD-XS, many with annealing, that varied the guests' places and the host's atoms. The learned PET-MAD ranked the best, and another learned potential annealed the lowest again. r²SCAN relaxed 7 candidates, and this is the lowest that ended soundly, as the relaxation's mesh ranked them. No larger repeat was tried, and the search kept the boundary to a layer about 10 Å thick. The host could rebuild, so the added resistance includes any change of the host's own form, and the segregation energy any gain that the clean boundary's search had missed.", "tests": "For three lone O and C atoms at such boundaries in Ru and Cu, finer meshes at the boundary changed the segregation energy by at most 0.025 eV (2.5%). A finer sum over k-points, with 15 Å of each crystal in place of 11, changed the added resistance by at most 3% of itself. Thicker grains weren't tested with a guest. Without one, grains about 1.7 times as thick changed the resistance by 7% in MoSi2, by 4% in Cu and by under 2% in seven other conductors. On 15 ordered grain boundaries in 11 conductors, 25 Å of each crystal in the slab changed the resistance by at most 0.5%. As a second code, SIESTA with TBtrans repeated 21 of our smaller general boundaries and faults in PBEsol, on the same structures and by the same formula. Of those, 9 had guests, and all were drawn at random. Our DFT code's whole resistance differed from SIESTA's by a median 0.9%, and by at most 19%.", "lab_check": "We found no usable measurement of what a known amount of an impurity adds to a boundary's resistance. On elemental metals' clean boundaries this method missed its lab check, as in earlier studies, since real polycrystals resisted up to several times as much. These energies haven't been compared with measurements.", "geometry": {"chosen": "At random, from the boundaries with unlike planes on the two sides that fit a small periodic cell, are turned by over 15° and lie over 10° from a symmetric one, leaving out those near Σ3 to Σ11. It stands for a general boundary, but isn't a draw from a real film's.", "lower grain": {"plane": "(3 -4 0)", "along_x": "[4 3 1]"}, "upper grain": {"plane": "(2 -11 10)", "along_x": "[5 0 -1]"}, "disorientation_deg": 52.2, "that_smallest_equivalent_rotation's_axis_from_the_boundary's_normal_deg": 90, "sigma": 75, "largest_strain_of_either_grain_in_the_plane_percent": 0.0, "r²SCAN_lattice_constants_A": [3.576, 3.576, 3.576]}, "doubts": ["Some of these results are doubtful; see the notes after them."], "guests_per_nm2": 2.09, "segregation_energy_eV": {"r²SCAN": -1.34, "PBEsol": -1.28, "RPBE": -1.16}, "resistance": {"r²SCAN": {"specific_resistance_fOhm_m2": 0.309, "conductance_per_fOhm_m2": 0.8583, "perfect_crystal's_ballistic_conductance_per_fOhm_m2": 1.17, "percent_of_channels_reflected": 26.5, "percent_that_must_reflect_for_want_of_a_channel_at_the_same_wavevector_of_this_cell": 3.0, "change_in_the_resistance_on_every_other_k_point_percent": -0.4}, "PBEsol": {"specific_resistance_fOhm_m2": 0.307, "conductance_per_fOhm_m2": 0.8605, "perfect_crystal's_ballistic_conductance_per_fOhm_m2": 1.17, "percent_of_channels_reflected": 26.4, "percent_that_must_reflect_for_want_of_a_channel_at_the_same_wavevector_of_this_cell": 3.0, "change_in_the_resistance_on_every_other_k_point_percent": -0.4}, "LAK": {"specific_resistance_fOhm_m2": 0.315, "conductance_per_fOhm_m2": 0.853, "perfect_crystal's_ballistic_conductance_per_fOhm_m2": 1.17, "percent_of_channels_reflected": 26.9, "percent_that_must_reflect_for_want_of_a_channel_at_the_same_wavevector_of_this_cell": 3.0, "change_in_the_resistance_on_every_other_k_point_percent": -0.7}}, "its_range_across_methods_as_percent_of_their_mean": 2.6, "resistivity_that_one_such_boundary_across_a_line_every_10_nm_would_add_uOhm_cm": {"r²SCAN": 3.09, "PBEsol": 3.07, "LAK": 3.15}, "the_clean_boundary": {"r²SCAN_energy_J_m2": 0.93, "specific_resistance_fOhm_m2": {"r²SCAN": 0.196, "PBEsol": 0.195, "LAK": 0.202}}, "added_resistance": {"fOhm_m2": {"r²SCAN": 0.113, "PBEsol": 0.111, "LAK": 0.113}, "as_percent_of_the_clean": {"r²SCAN": 57.7, "PBEsol": 57.1, "LAK": 56.0}, "agreement": "Every method has the resistance rise.", "fOhm_m2_on_every_other_k_point": {"r²SCAN": 0.109, "PBEsol": 0.108, "LAK": 0.109}}, "the_boundary": {"about": "In r²SCAN, against the perfect crystal with as many atoms. An atom is disturbed if its dozen or so nearest neighbours lie, as a root mean square, over 0.25 Å from their places on either side. Those counts, the distances and the holes are of the host's atoms alone. A guest's neighbours reach to 1.25 times its shortest bond to another element, allowing for the atoms' sizes.", "guests": [{"height_over_the_boundary's_plane_A": -0.2, "neighbours_A": [["C", 1.35], ["Cu", 1.94], ["Cu", 2.01], ["Cu", 2.02], ["Cu", 2.06], ["Cu", 2.23], ["Cu", 2.25]], "Voronoi_volume_A3": 7.0, "Bader_charge_e": -0.71}, {"height_over_the_boundary's_plane_A": 0.0, "neighbours_A": [["C", 1.35], ["Cu", 1.97], ["Cu", 2.02], ["Cu", 2.03], ["Cu", 2.15], ["Cu", 2.29], ["Cu", 2.33]], "Voronoi_volume_A3": 7.5, "Bader_charge_e": -0.66}], "the_guest_in_the_bulk": {"sort": "an added atom", "neighbours_A": [["Cu", 1.9], ["Cu", 1.91], ["Cu", 1.91], ["Cu", 1.91], ["Cu", 1.91], ["Cu", 1.91]], "Voronoi_volume_A3": 6.9, "Bader_charge_e": -1.01}, "with_the_guests": {"repeat's_area_A2": 95.9, "excess_volume_A3_per_A2": 0.34, "disturbed_atoms_per_nm2": 37.5, "thickness_of_their_layer_A": 5.3, "change_in_pairs_within_3.05_A_per_nm2": {"Cu–Cu": -12.5}, "shortest_distances_A": {"Cu–Cu": {"here": 2.3, "in_the_bulk": 2.53}}, "roomiest_hole's_distance_to_its_atoms_A": {"here": 2.14, "in_the_bulk": 1.79}}, "clean": {"repeat's_area_A2": 95.9, "excess_volume_A3_per_A2": 0.21, "disturbed_atoms_per_nm2": 38.6, "thickness_of_their_layer_A": 5.9, "change_in_pairs_within_3.05_A_per_nm2": {"Cu–Cu": -10.4}, "shortest_distances_A": {"Cu–Cu": {"here": 2.29, "in_the_bulk": 2.53}}, "roomiest_hole's_distance_to_its_atoms_A": {"here": 2.0, "in_the_bulk": 1.79}}}, "structure": {"repeat_in_the_plane_A": [[9.1162, 0.0, 0.0], [2.1037, 10.5187, 0.0]], "lower_crystal": {"fills_the_heights_below_A": -0.179, "vectors_A": [[0.7012, 3.5062, 0.0], [-8.415, 3.5062, 0.0], [-2.4544, 0.4909, 0.3576]], "atoms_A": [["Cu", 0.0, 0.0, 0.0]]}, "atoms_between_A": [["Cu", 0.697, 3.51, -0.015], ["Cu", 0.0, 0.0, 0.0], ["Cu", 1.407, 7.009, 0.015], ["Cu", 8.06, 7.505, 0.358], ["Cu", 6.658, 0.485, 0.362], ["Cu", 7.36, 4.003, 0.363], ["Cu", 5.607, 7.994, 0.713], ["Cu", 4.204, 0.979, 0.718], ["Cu", 4.912, 4.491, 0.72], ["Cu", 1.748, 1.474, 1.055], ["Cu", 2.456, 4.982, 1.058], ["Cu", 3.151, 8.481, 1.076], ["Cu", 8.399, 1.964, 1.41], ["Cu", 9.116, 5.484, 1.436], ["Cu", 9.809, 8.966, 1.451], ["Cu", 5.956, 2.458, 1.791], ["Cu", 6.663, 5.973, 1.794], ["Cu", 7.35, 9.454, 1.797], ["Cu", 4.202, 6.455, 2.138], ["Cu", 3.511, 2.954, 2.149], ["Cu", 4.896, 9.944, 2.152], ["Cu", 1.041, 3.448, 2.455], ["Cu", 2.435, 10.437, 2.478], ["Cu", 1.747, 6.948, 2.52], ["Cu", 7.715, 3.958, 2.858], ["Cu", 6.985, 0.395, 2.871], ["Cu", 8.41, 7.433, 2.882], ["Cu", 4.541, 0.902, 3.213], ["Cu", 5.941, 7.911, 3.23], ["Cu", 5.274, 4.449, 3.236], ["Cu", 2.103, 1.398, 3.532], ["Cu", 2.796, 4.926, 3.546], ["Cu", 3.485, 8.401, 3.585], ["Cu", 8.728, 1.89, 3.854], ["Cu", 9.471, 5.431, 3.957], ["Cu", 10.146, 8.887, 3.983], ["Cu", 6.31, 2.406, 4.258], ["Cu", 7.676, 9.34, 4.317], ["Cu", 7.024, 5.93, 4.338], ["Cu", 4.525, 6.379, 4.649], ["Cu", 3.898, 2.924, 4.66], ["Cu", 5.233, 9.851, 4.674], ["Cu", 1.371, 3.357, 4.882], ["Cu", 2.776, 10.378, 4.932], ["Cu", 2.086, 6.892, 5.077], ["Cu", 8.05, 3.915, 5.353], ["Cu", 7.29, 0.297, 5.39], ["Cu", 8.773, 7.36, 5.464], ["Cu", 4.881, 0.824, 5.641], ["Cu", 6.235, 7.795, 5.784], ["Cu", 5.649, 4.441, 5.804], ["Cu", 2.537, 1.365, 5.985], ["Cu", 3.067, 4.815, 6.017], ["Cu", 3.819, 8.355, 6.124], ["Cu", 8.989, 1.814, 6.263], ["Cu", 9.779, 5.305, 6.514], ["Cu", 10.447, 8.91, 6.534], ["Cu", 6.599, 2.316, 6.669], ["Cu", 7.938, 9.232, 6.844], ["Cu", 7.42, 5.917, 6.975], ["Cu", 4.651, 6.271, 7.156], ["Cu", 5.554, 9.798, 7.245], ["Cu", 4.295, 2.968, 7.261], ["Cu", 1.546, 3.12, 7.262], ["Cu", 1.125, 0.004, 7.305], ["Cu", 2.283, 6.817, 7.642], ["Cu", 8.234, 3.667, 7.842], ["Cu", 5.263, 0.694, 7.983], ["Cu", 7.775, 0.572, 8.096], ["Cu", 8.955, 7.547, 8.281], ["Cu", 6.231, 7.657, 8.318], ["Cu", 2.828, 4.627, 8.425], ["C", 2.048, 9.615, 8.543], ["Cu", 2.895, 1.462, 8.555], ["Cu", 5.983, 4.781, 8.57], ["C", 10.772, 8.336, 8.728], ["Cu", 3.968, 8.546, 8.914], ["Cu", 9.608, 5.278, 9.047], ["Cu", 6.419, 2.452, 9.067], ["Cu", 0.853, 2.878, 9.499], ["Cu", 4.159, 6.174, 9.599], ["Cu", 1.019, 0.406, 9.652], ["Cu", 7.398, 9.236, 9.7], ["Cu", 4.299, 3.468, 9.875], ["Cu", 7.516, 6.43, 9.949], ["Cu", 4.698, 1.08, 10.183], ["Cu", 1.839, 7.058, 10.285], ["Cu", 7.835, 4.016, 10.302], ["Cu", 10.373, 9.554, 10.449], ["Cu", 8.131, 1.551, 10.521], ["Cu", 2.237, 4.589, 10.78], ["Cu", 5.076, 10.071, 10.815], ["Cu", 5.535, 7.672, 10.857], ["Cu", 2.547, 2.027, 10.991], ["Cu", 5.734, 5.082, 11.163], ["Cu", 8.792, 8.036, 11.412], ["Cu", 6.073, 2.63, 11.499], ["Cu", 6.409, 0.113, 11.52], ["Cu", 9.245, 5.592, 11.597], ["Cu", 3.303, 8.619, 11.766], ["Cu", 9.578, 3.107, 11.924], ["Cu", 0.787, 0.591, 12.016], ["Cu", 3.644, 6.158, 12.038], ["Cu", 3.942, 3.633, 12.364], ["Cu", 6.787, 9.158, 12.381], ["Cu", 7.119, 6.617, 12.525], ["Cu", 4.303, 1.139, 12.539], ["Cu", 7.482, 4.158, 12.811], ["Cu", 10.275, 9.623, 12.901], ["Cu", 1.539, 7.16, 12.905], ["Cu", 7.82, 1.652, 12.995], ["Cu", 1.862, 4.672, 13.261], ["Cu", 4.669, 10.158, 13.378], ["Cu", 5.034, 7.672, 13.413], ["Cu", 2.197, 2.171, 13.473], ["Cu", 5.357, 5.175, 13.687], ["Cu", 8.527, 8.178, 13.928], ["Cu", 5.711, 2.692, 13.944], ["Cu", 6.075, 0.177, 13.961], ["Cu", 8.888, 5.703, 14.131], ["Cu", 2.935, 8.697, 14.363], ["Cu", 9.22, 3.209, 14.412], ["Cu", 0.461, 0.696, 14.465], ["Cu", 3.272, 6.207, 14.571], ["Cu", 6.418, 9.216, 14.88], ["Cu", 3.595, 3.715, 14.884], ["Cu", 3.946, 1.217, 14.969], ["Cu", 6.772, 6.712, 15.039]], "upper_crystal": {"fills_the_heights_above_A": 15.175, "vectors_A": [[9.1162, 0.0, 0.0], [2.1037, 10.5187, 0.0], [0.3506, -2.5011, 0.1192]], "atoms_A": [["Cu", 6.772, 6.727, 15.115]]}}, "notes_on_the_results": {"doubts": ["Atoms in the middle between the two boundaries lie up to 0.2 Å from the crystal's sites, so the junction is strained where it meets the perfect crystals, and a longer cell may give other values.", "In r²SCAN, PBEsol and LAK: a crystal's potential in the slab strays from its bulk's by over 0.15 eV somewhere, so the slab may be too short."]}, "run_times": ["search for the boundary's low forms, on the learned potentials NEP89, PET-MAD-XS and PET-MAD, 3 runs: 4,209 to 4,278 s each on 32 vCPUs (AMD EPYC).", "anneals by molecular dynamics, and relaxations with a learned potential, and not DFT (253 atoms): 381 s on one shared H100.", "r²SCAN relaxation of a form of the boundary, in our DFT code, 7 runs (249 to 253 atoms): 14 to 29 s each on one H200.", "r²SCAN single points of the grains' perfect crystals, in our DFT code, 2 runs (1 atoms): 8 to 14 s each on one H200.", "r²SCAN relaxation of the clean boundary, in our DFT code (249 atoms): 11 s on one H200.", "relaxations of the guest in the perfect crystal's holes, on the learned potential PET-MAD (145 atoms): 98 s on 32 vCPUs (AMD EPYC).", "r²SCAN relaxation of the guest in the perfect crystal, in our DFT code, 2 runs (144 to 145 atoms): 13 to 19 s each on one H200.", "r²SCAN single point of the perfect supercell, in our DFT code (144 atoms): 45 s on 16 vCPUs (AMD EPYC).", "r²SCAN single point of the guest in the perfect crystal, in our DFT code (145 atoms): 86 s on one H200.", "r²SCAN single point of the perfect supercell, in our DFT code (144 atoms): 127 s on one H200.", "PBEsol relaxation of the bulk, in our DFT code (1 atoms): 6 s on 16 vCPUs (AMD EPYC).", "PBEsol single point of the guest in the perfect crystal, in our DFT code (145 atoms): 51 s on one H200.", "PBEsol single point of the perfect supercell, in our DFT code (144 atoms): 35 s on one H200.", "RPBE relaxation of the bulk, in our DFT code (1 atoms): 6 s on 16 vCPUs (AMD EPYC).", "RPBE single point of the guest in the perfect crystal, in our DFT code (145 atoms): 93 s on one H200.", "RPBE single point of the perfect supercell, in our DFT code (144 atoms): 41 s on one H200.", "r²SCAN single point of the bicrystal with its guests, in our DFT code (253 atoms): 88 s on one H200.", "PBEsol single point of the bicrystal with its guests, in our DFT code (253 atoms): 42 s on one H200.", "PBEsol single points of the grains' perfect crystals, in our DFT code (1 atoms): 14 s on one H200.", "RPBE single point of the bicrystal with its guests, in our DFT code (253 atoms): 49 s on one H200.", "RPBE single points of the grains' perfect crystals, in our DFT code (1 atoms): 12 s on one H200.", "r²SCAN single point of the bicrystal, in our DFT code (249 atoms): 128 s on one H200.", "PBEsol single point of the bicrystal, in our DFT code (249 atoms): 43 s on one H200.", "RPBE single point of the bicrystal, in our DFT code (249 atoms): 45 s on one H200.", "r²SCAN transmission in our DFT code, 2 runs (378 to 380 atoms): 236 to 259 s each on one H200.", "PBEsol transmission in our DFT code, 2 runs (378 to 380 atoms): 221 to 226 s each on one H200.", "LAK transmission in our DFT code, 2 runs (378 to 380 atoms): 264 to 301 s each on one H200.", "r²SCAN relaxation of the boundary with its guests taken out again, in our DFT code (249 atoms): 15 s on one H200."]}